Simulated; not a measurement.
{"formula": "TiTa3Fe4", "space_group": "P4/mmm", "property": "plasma frequency and Fermi velocity", "method": {"name": "r²SCAN", "program": "The DFT code and BoltzTraP2 26.3.1", "known_error": "In our tests on 28 metals, its plasma frequencies missed the measured ones by 13% in the median and were mostly too high, most of all in the magnets Fe and FeSn, at 1.7 and 2.6 times the measured."}, "notes": ["BoltzTraP2 interpolated the bands from 2904 irreducible k-points. The sums over the Fermi surface are at 300 K, without spin–orbit coupling. The plasma frequency is Drude's, unscreened. All electrons are taken to have one mean free path λ, which isn't calculated. Correlations that make electrons heavier are left out.", "These are the figures of the magnetic order that is given, and can change much with that order.", "The remaining notes are on the crystal's structure and ground state.", "r²SCAN puts the magnetic metals Cr, Fe and Co too low in energy beside many of their compounds, so one that has been made can seem unstable, most of all where that element is among its competing phases.", "r²SCAN can give a metal moments that are too large, or that the real one lacks, and can choose the wrong order."], "structure": {"cell": {"a": 3.042, "c": 12.168}, "sites": [["Ti", "1a", 0, 0, 0], ["Ta", "1b", 0, 0, 0.5], ["Ta", "2g", 0, 0, 0.2464], ["Fe", "2h", 0.5, 0.5, 0.1229], ["Fe", "2h", 0.5, 0.5, 0.3733]], "relaxed_in": "r²SCAN", "starting_structure": "a calculated one from the Alexandria database"}, "values": {"plasma_frequency_eV": 4.4, "rms_fermi_velocity_1e5_m_per_s": 4.35, "resistivity_times_mean_free_path_1e-16_ohm_m2": 11.7, "lowest_plasma_frequency_eV": 3.56, "highest_plasma_frequency_eV": 4.77, "resistivity_times_mean_free_path_along_best_axis_1e-16_ohm_m2": 9.93, "resistivity_times_mean_free_path_along_worst_axis_1e-16_ohm_m2": 18.1, "spin_polarisation_of_current_percent": 49}, "ground_state": {"method": "r²SCAN", "program": "dft", "energy_above_hull_meV_per_atom": 42, "magnetic_order": "ferrimagnetic"}, "notes_on_the_results": {"notes": ["The plasma frequency is 4.77 eV in the ab plane and 3.56 along c, with a root mean square of 4.40.", "The resistivity times λ is 9.93 × 10⁻¹⁶ Ω m² in the ab plane and 18.1 along c, with a harmonic mean of 11.7.", "The mean plasma frequency is 3.80 eV for the majority spin and 2.22 eV for the minority spin, which add in squares. In these sums the two spins have 0.45 and 0.10 states per eV and atom, with root-mean-square velocities of 4.15 and 5.13 × 10⁵ m/s. With one relaxation time, the current's spin polarisation is 49%, in favour of the majority spin."]}, "run_times": {"this_property": ["r²SCAN single point with band energies, 14 runs (8 atoms, 768 k-points, spin-polarised): from 12 s (bands at 84 k-points) to 28 s (bands at 320 k-points) on 16 vCPUs, summing to 4.9 min.", "BoltzTraP2, band interpolation and Boltzmann transport, 5 runs (8 atoms, 14 bands): from 6 s (84 irreducible k-points) to 56 s (2,904 irreducible k-points) on 4 vCPUs (AMD EPYC), summing to 95 s.", "Together these used 85 vCPU-minutes."]}}